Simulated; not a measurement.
{"formula": "BaTeO3", "space_group": "P2_1/m", "property": "band gap under pressure", "method": {"name": "r²SCAN, from cells of slightly less and more volume with the shape and atoms relaxed, at 0 K", "program": "dft", "known_error": "In our tests of r²SCAN on nine mostly stiff crystals without moments, the gap's dE/d ln V was on average 1.0 eV from the measured one and its dE/dP 7 meV per GPa, though a soft crystal's error per GPa can be many times that."}, "notes": ["The slopes leave out spin–orbit coupling, which can change them.", "The remaining notes are on the crystal's structure and ground state.", "The gap in r²SCAN is typically 20 to 30% too narrow, by our tests."], "caution": "Some of these results are doubtful; see the notes after them.", "structure": {"cell": {"a": 4.638, "b": 5.937, "c": 7.102, "beta": 106.33}, "sites": [["Ba", "2e", 0.1608, 0.25, 0.3107], ["Te", "2e", 0.4292, 0.25, 0.8505], ["O", "2e", 0.8453, 0.25, 0.8872], ["O", "4f", 0.3223, 0.0123, 0.672]], "relaxed_in": "r²SCAN", "starting_structure": "a measured one from the Crystallography Open Database"}, "values": {"gap_slope_with_pressure_meV_per_GPa": -39.2, "gap_slope_with_log_volume_eV": 1.85, "least_direct_gap_slope_with_log_volume_eV": null, "hydrostatic_bulk_modulus_GPa": 47.3}, "ground_state": {"method": "r²SCAN", "program": "dft", "energy_above_hull_meV_per_atom": 0, "band_gap_eV": 3.15, "band_gap_with_spin_orbit_eV": 3.15, "magnetic_order": "none"}, "notes_on_the_results": {"notes": ["With 2% less and more volume (steps of 0.02 in ln V), and the shape and atoms relaxed, the pressure changes by +0.99 and −0.90 GPa, which is a bulk modulus of 47.3 GPa. Each 1% of volume changes a by 0.29%, b by 0.30% and c by 0.46%, and the angles too.", "The r²SCAN gap changes by −38 meV when squeezed and by +37 meV when stretched, so dE/d ln V is 1.85 eV and dE/dP is −39.2 meV per GPa.", "The least direct gap changes by −40 meV when squeezed and by +22 meV when stretched. Those make no single slope. The squeezed side alone gives a dE/d ln V of 2.01 eV and the stretched side 1.09, and neither counts as a result."]}, "run_times": {"this_property": ["r²SCAN relaxation in a fixed cell, 7 runs (10 atoms, 192 k-points): from 10 s to 33 s (both of those: 5 steps) on 16 vCPUs, summing to 2.3 min.", "r²SCAN single point with band energies, 3 runs (10 atoms, 48 k-points): from 14 s (bands at 55 k-points) to 16 s (bands at 76 k-points) on 4 vCPUs (AMD EPYC), summing to 45 s.", "Together these used 39 vCPU-minutes."]}}